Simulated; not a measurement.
{"formula": "RbPdAsS4", "space_group": "I4/mcm", "property": "refractive index and optical absorption", "method": {"name": "r²SCAN+rVV10 by independent particles, moved to HSE06's gap, without excitons, local fields, phonons or spin–orbit coupling", "program": "dft", "known_error": "In our tests on 54 crystals with direct gaps over 1.2 eV, it missed the refractive index measured below the gap by 3% on average, while Abbe numbers were about a quarter too high, and absorption near the edge was often only half the measured."}, "notes": ["The onsets share the error of HSE06's gap. In our tests on nine compounds of Pd, Pt or Ir without moments, none an oxide, fluoride or chloride, HSE06 missed the measured gap by 0.3 eV on average, either way.", "Coordinates of k are in the reciprocal axes of the conventional cell.", "The remaining notes are on the crystal's structure and ground state.", "The gap in r²SCAN+rVV10 is typically 20 to 30% too narrow, by our tests."], "structure": {"cell": {"a": 8.017, "c": 12.627}, "sites": [["Rb", "4a", 0, 0, 0.25], ["Pd", "4d", 0, 0.5, 0], ["As", "4b", 0, 0.5, 0.25], ["S", "16l", 0.1426, 0.6426, 0.134]], "relaxed_in": "r²SCAN+rVV10", "starting_structure": "a calculated one from the Open Quantum Materials Database"}, "values": {"refractive_index_at_long_wavelengths": 2.15, "electronic_permittivity": 4.64, "refractive_index_at_589_nm": 2.27, "refractive_index_at_589_nm_by_polarisation": {"across c": 2.08, "along c": 2.62}, "birefringence_at_long_wavelengths": 0.44, "birefringence_at_589_nm": 0.543, "abbe_number": 12, "onset_of_direct_absorption_at_1_per_μm_eV": 3.18, "onset_above_band_gap_eV": 0.56, "onset_of_direct_absorption_at_10_per_μm_eV": 3.45, "direct_absorption_at_589_nm_per_μm": 0, "efficiency_of_an_ideal_solar_cell_0.5_μm_thick_by_direct_absorption_percent": 2.8}, "ground_state": {"method": "r²SCAN+rVV10", "program": "dft", "energy_above_hull_meV_per_atom": 29, "magnetic_order": "none"}, "notes_on_the_results": {"notes": ["Every transition is moved up by 1.03 eV, which makes the least direct gap 2.81 eV, as in HSE06. The band gap in HSE06 is 2.62 eV, and without phonons nothing is absorbed between the two.", "The transition across r²SCAN+rVV10's least direct gap, at the zone-boundary point k = (0.5, 0.5, 0), is forbidden or nearly so: its Kane energy 2|p|²/m is under 0.01 eV. The first transition at that point whose mean Kane energy is 1 eV or more lies 0.92 eV higher.", "Direct absorption that is under 1 per μm, but can still matter in a thick piece, begins at the least direct gap of 2.81 eV.", "Some polarisation reaches 1 per μm at 3.15 eV, and at 3.25 eV all of them do, a spread of 0.10 eV. By axis, it is first reached at 3.25 eV across c and 3.15 eV along c.", "Up to 10 eV, the mean ε₂, smoothed by 0.1 eV, has 5 peaks, of which the lowest in energy and the most prominent are 5.2 at 4.4 eV, 7.3 at 4.9 eV, 5.8 at 7.3 eV and 6.1 at 8.2 eV.", "Sunlight (AM1.5G) offers 4.8 mA/cm² above the band gap of 2.62 eV, of which a film 500 nm thick on a mirror, with no reflection at its front, absorbs 1.3 by direct transitions. With only the radiative loss of a perfect absorber with that gap, a film's efficiency would be 2.8%."]}, "run_times": {"this_property": ["HSE06 single point with band energies (14 atoms, 3×3×3 k-mesh, bands at 4 k-points): 33 s on 16 vCPUs (Intel Xeon).", "r²SCAN+rVV10 single point with independent-particle optics (14 atoms, 75 k-points, 148 bands, k·p interpolation between the k-points): 1.7 min on 4 vCPUs (Intel Xeon).", "r²SCAN+rVV10 single point with independent-particle optics (14 atoms, 75 k-points, 1 k-point for the optics, 37 empty bands): 76 s on 4 vCPUs (Intel Xeon).", "Together these used 21 vCPU-minutes."]}}